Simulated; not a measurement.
{"formula": "Cs3Tb2Br9", "space_group": "R-3c", "property": "relaxed structure and formation energy", "method": {"name": "r²SCAN+rVV10", "program": "our DFT code", "known_error": "On compounds with a large volume per atom in our tests, it missed measured formation enthalpies by 0.06 eV per atom and volumes by 1.7% on average. Its competing phases and elements may have used one too. Put on one zero, their energies agreed within 0.13 meV per atom in nine of ten, but about one magnetic run in fifty ended in another state."}, "notes": ["A learned potential took the relaxation's first steps, and DFT finished it. No distortion of lower symmetry was looked for, except any that an order of spins or orbitals brings, so the crystal may be unstable against one.", "The hull is built from a list of measured and predicted phases of these elements, in the same method. Most of those were relaxed by a learned potential and then loosely by DFT, which in a few left the potential's cell as it was.", "A label such as Br1 counts that element's sites, in the structure's order.", "Our list of phases has no other structure of this formula, so none was compared.", "Tb is calculated as trivalent, with its 4f electrons held in the core, so their moment and levels are left out. Its PAW file is pslibrary's, regenerated with an added f projector that was set by agreement with VASP.", "Holding 4f in the core leaves false steps in formation energy from one lanthanide to the next. The energy above the hull mostly cancels these steps. A frozen 4f shell overstates the lanthanides' contraction. In our r²SCAN tests against measured cells, insulators' volumes were typically 2% too large with Pr or Nd and 1 to 2% too small with Dy to Tm, against 0.5% too large with Y, La or Lu.", "The gap in r²SCAN+rVV10 is usually too narrow, but the 4f levels that are left out, above all Pr's and Tb's, can really lie inside a wide gap, and make the real one narrower still."], "values": {"formation_energy_eV_per_atom": -2.171, "energy_above_hull_meV_per_atom": 0, "band_gap_eV": 4.39, "gap_is_direct": true, "least_direct_gap_eV": 4.39, "density_g_per_cm3": 4.71, "volume_Å3_per_atom": 36.16, "magnetic_order_without_4f_moments": "none", "dimensions_of_bonding": 3, "is_polar": false, "nearest_neighbours_Å": {"Tb–Br": 2.71, "Cs–Br": 3.81}, "neighbours": {"Cs": "12 Br at 3.81 to 3.96 Å [CsBr₁₂ anticuboctahedron]", "Tb": "6 Br (3 at 2.71 and 3 at 2.90 Å) [TbBr₆ octahedron, angles 80 to 101°]", "Br1": "2 Tb at 2.90 Å (84° apart) and 4 Cs (2 at 3.95 and 2 at 3.96 Å)", "Br2": "1 Tb at 2.71 Å and 4 Cs (1 at 3.81, 2 at 3.84 and 1 at 3.94 Å)"}, "shortest_distances_of_other_pairs_Å": {"Tb–Tb": 3.88}, "lowest_mixture_of_other_formulas": [{"formula": "Cs2TbBr5", "space_group": "Pnma", "share_of_atoms": 0.762, "formation_energy_eV_per_atom": -2.159, "structure_is_from": "Alexandria"}, {"formula": "CsTb2Br7", "space_group": "Pnma", "share_of_atoms": 0.238, "formation_energy_eV_per_atom": -2.169, "structure_is_by_analogy": true}], "energy_above_that_mixture_meV_per_atom": -10}, "measured": ["Measured at an unlisted temperature: a = 13.541 Å and c = 19.070 Å (Dönni et al., Journal of Solid State Chemistry 81, 278, 1989; COD 1529810). The relaxed volume is 0.3% larger. In the measured cell, the relaxed fractional coordinates put every atom within 0.03 Å of its measured place.", "Measured: volume 36.05 Å³/atom (diffraction)."], "structure": {"cell": {"a": 13.544, "c": 19.119}, "sites": [["Cs", "18e", 0.3375, 0, 0.25], ["Tb", "12c", 0, 0, 0.1485], ["Br", "18e", 0.8408, 0, 0.25], ["Br", "36f", 0.0067, 0.1812, 0.416]], "relaxed_in": "r²SCAN+rVV10", "before_relaxation": {"source": "a measured one from the Crystallography Open Database", "space_group": "R-3c", "cell": {"a": 13.541, "c": 19.07}, "sites": [["Cs", "18e", 0.3393, 0, 0.25], ["Tb", "12c", 0, 0, 0.1479], ["Br", "18e", 0.8411, 0, 0.25], ["Br", "36f", 0.0073, 0.182, 0.4149]]}}, "notes_on_the_results": {"notes": ["Through its 6 Br, Tb shares a face with 1 Tb. That count leaves out Cs.", "The formation energy is relative to bcc Cs, hcp Tb (taken without spin, though weak 5d moments would lower that metal by about 20 meV per atom in r²SCAN with 4f frozen) and solid Br₂.", "No moments survive from a start with parallel spins.", "The band gap is direct, at Γ."]}, "run_times": {"relaxation_and_ground_state": ["The learned potential PET-OMat, first guess at the structure, which DFT may not use (28 atoms): 16 s on 4 vCPUs (AMD EPYC).", "Our DFT code, r²SCAN+rVV10 single point (28 atoms, 3×3×3 k-mesh, spin-polarised): 19 s on 16 vCPUs (AMD EPYC).", "Our DFT code, r²SCAN+rVV10 relaxation, 2 runs (28 atoms): 15 s (50 k-points, 2 steps) and 22 s (3×3×3 k-mesh, 7 steps) on 16 vCPUs (AMD EPYC).", "Our DFT code, r²SCAN+rVV10 single point with band energies, 2 runs (28 atoms, 3×3×3 k-mesh): 13 s (bands at 3 k-points) and 20 s (bands at 24 k-points) on 16 vCPUs (AMD EPYC).", "Together these used 25 vCPU-minutes."]}}